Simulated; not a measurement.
{"formula": "MoTeO6", "space_group": "R-3", "property": "infrared spectrum", "method": {"name": "r²SCAN, from the harmonic vibrations at Γ and the Born charges", "program": "dft", "known_error": "In our tests of r²SCAN on 200 measured infrared and Raman lines of 41 crystals, half of the frequencies were within 1.6% and nine in ten within 7%, soft ones worst, but no intensity was compared with a measurement."}, "notes": ["By symmetry, the optical modes are 3Ag + 3Eg, seen in Raman spectra alone; and 4Au + 4Eu, seen in infrared spectra alone.", "Only a few kinds of bond are examined in naming a mode's motion, so it may also stretch others.", "The lines are at their harmonic, transverse frequencies. Stability away from Γ wasn't calculated. Intensities are areas, averaged over directions and for a mole of the formula as it's written. A relative one has the largest as 100, and is null where symmetry forbids the line. Brackets give the direction of the field that is absorbed. Only the main shares of the kinetic energy are given.", "The values leave out spin–orbit coupling.", "The remaining notes are on the crystal's structure and ground state.", "The gap in r²SCAN is typically 20 to 30% too narrow, by our tests."], "values": {"infrared_active_lines": 8, "strongest_line_cm-1": 674, "its_intensity_km_per_mol": 5597, "total_intensity_km_per_mol": 17511, "highest_polar_longitudinal_frequency_cm-1": 896, "lines": [{"frequency_cm-1": 168, "symmetry": "Eu (⊥ c)", "relative_intensity": 74, "raman_active": false, "kinetic_energy": "O 49%, Mo 27%, Te 24%"}, {"frequency_cm-1": 177, "symmetry": "Au (∥ c)", "relative_intensity": 53, "raman_active": false, "kinetic_energy": "O 75%, Te 19%"}, {"frequency_cm-1": 192, "symmetry": "Eg", "relative_intensity": null, "raman_active": true, "kinetic_energy": "O 100%"}, {"frequency_cm-1": 261, "symmetry": "Eu (⊥ c)", "relative_intensity": 1, "raman_active": false, "kinetic_energy": "O 92%"}, {"frequency_cm-1": 279, "symmetry": "Au (∥ c)", "relative_intensity": 3, "raman_active": false, "kinetic_energy": "O 60%, Mo 33%"}, {"frequency_cm-1": 285, "symmetry": "Ag", "relative_intensity": null, "raman_active": true, "kinetic_energy": "O 100%"}, {"frequency_cm-1": 424, "symmetry": "Eu (⊥ c)", "relative_intensity": 24, "raman_active": false, "kinetic_energy": "Mo 35%, Te 33%, O 32%"}, {"frequency_cm-1": 424, "symmetry": "Ag", "relative_intensity": null, "raman_active": true, "kinetic_energy": "O 100%"}, {"frequency_cm-1": 427, "symmetry": "Au (∥ c)", "relative_intensity": 0, "raman_active": false, "kinetic_energy": "O 38%, Te 32%, Mo 30%"}, {"frequency_cm-1": 429, "symmetry": "Eg", "relative_intensity": null, "raman_active": true, "kinetic_energy": "O 100%"}, {"frequency_cm-1": 633, "symmetry": "Eg", "relative_intensity": null, "raman_active": true, "kinetic_energy": "O 100%", "motion": "stretches Te–O and Mo–O"}, {"frequency_cm-1": 654, "symmetry": "Au (∥ c)", "relative_intensity": 56, "raman_active": false, "kinetic_energy": "O 98%", "motion": "stretches Te–O and Mo–O"}, {"frequency_cm-1": 674, "symmetry": "Eu (⊥ c)", "relative_intensity": 100, "raman_active": false, "kinetic_energy": "O 97%", "motion": "stretches Te–O and Mo–O"}, {"frequency_cm-1": 935, "symmetry": "Ag", "relative_intensity": null, "raman_active": true, "kinetic_energy": "O 100%", "motion": "stretches Mo–O and Te–O"}]}, "structure": {"cell": {"a": 5.05, "c": 13.12}, "sites": [["Mo", "3a", 0, 0, 0], ["Te", "3b", 0, 0, 0.5], ["O", "18f", -0.0002, 0.3927, 0.2506]], "relaxed_in": "r²SCAN", "starting_structure": "a calculated one from the Alexandria database"}, "ground_state": {"method": "r²SCAN", "program": "dft", "energy_above_hull_meV_per_atom": 56, "magnetic_order": "none"}, "notes_on_the_results": {"notes": ["The Born charges, as means over directions and each element's atoms, are 8.70 for Mo, 8.29 for Te and −2.83 for O. A line's dipole needn't follow from the mean Born charges, since their principal values run from −5.74 to −1.35 for O."]}, "run_times": {"this_property": ["r²SCAN DFPT Γ-point phonons, permittivity and Born charges with their ground state (8 atoms, 162 k-points, further k-points of its own for the field's response): 69 s on 16 vCPUs (Intel Xeon)."]}}